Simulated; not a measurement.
{"formula": "K2CoH5", "space_group": "P4/mmm", "property": "relaxed structure and formation energy", "method": {"name": "r²SCAN", "program": "dft", "known_error": "On compounds other than oxides and halides in our tests, it missed measured formation enthalpies by 0.06 eV per atom and volumes by 1.6% on average. Its competing phases and elements may have used any of our builds. Put on one zero, their energies agreed within 0.13 meV per atom in nine of ten, but about one magnetic run in fifty ended in another state."}, "notes": ["A learned potential took the relaxation's first steps, and DFT finished it. No distortion of lower symmetry was looked for, except any that an order of spins or orbitals brings, so the crystal may be unstable against one.", "The hull is built from a list of measured and predicted phases of these elements, in the same method. Most of those were relaxed by a learned potential and then loosely by DFT, which in a few left the potential's cell as it was.", "In our tests the cohesive energies of 22 transition metals missed by 0.4 eV per atom on average, and a compound carries its elements' errors in proportion.", "The formation energy leaves out zero-point energy, which matters with so much hydrogen.", "A label such as H1 counts that element's sites, in the structure's order.", "The formation energy is relative to bcc K, ferromagnetic fcc Co (lower in r²SCAN than its usual form) and H₂ molecules.", "Our list of phases has no other structure of this formula, so none was compared."], "values": {"formation_energy_eV_per_atom": -0.22, "energy_above_hull_meV_per_atom": 52, "cohesive_energy_eV_per_atom": 2.48, "band_gap_eV": 0.99, "gap_is_direct": false, "least_direct_gap_eV": 1.01, "density_g_per_cm3": 2.1, "volume_Å3_per_atom": 14.08, "magnetic_order": "none", "dimensions_of_bonding": 3, "is_polar": false, "nearest_neighbours_Å": {"Co–H": 1.55, "K–H": 2.69}, "neighbours": {"K": "10 H (8 at 2.69 and 2 at 2.90 Å)", "Co": "6 H (4 at 1.55 and 2 at 1.68 Å) [CoH₆ octahedron]", "H1": "2 Co at 1.68 Å (180° apart) and 4 K at 2.90 Å", "H2": "1 Co at 1.55 Å and 4 K at 2.69 Å"}, "shortest_distances_of_other_pairs_Å": {"K–Co": 3.35, "K–K": 3.36, "Co–Co": 3.36}, "lowest_mixture_of_other_formulas": [{"formula": "K3Co2H9", "space_group": "P6_3/mmc", "share_of_atoms": 0.583, "formation_energy_eV_per_atom": -0.249, "structure_is_from": "Alexandria"}, {"formula": "K3CoH6", "space_group": "Pnma", "share_of_atoms": 0.417, "formation_energy_eV_per_atom": -0.303, "structure_is_by_analogy": true}], "energy_above_that_mixture_meV_per_atom": 52}, "structure": {"cell": {"a": 5.79, "c": 3.36}, "sites": [["K", "2e", 0, 0.5, 0.5], ["Co", "1a", 0, 0, 0], ["H", "1b", 0, 0, 0.5], ["H", "4j", 0.1896, 0.1896, 0]], "relaxed_in": "r²SCAN", "before_relaxation": {"source": "a calculated one, made by putting other elements into a structure from the Materials Project or the Crystallography Open Database and relaxing it with the learned potential PET-OMat", "space_group": "P4/mmm", "cell": {"a": 5.817, "c": 3.415}, "sites": [["K", "2e", 0, 0.5, 0.5], ["Co", "1a", 0, 0, 0], ["H", "1b", 0, 0, 0.5], ["H", "4j", 0.1899, 0.1899, 0]]}}, "notes_on_the_results": {"notes": ["Through its 6 H, Co shares corners with 2 Co (Co–H–Co 180°). That count leaves out K.", "No moments survive from a start with parallel spins.", "The band gap is indirect, from Z to A. The least direct gap lies at Z.", "At its size, the gap in r²SCAN is typically 20 to 40% too narrow, by our tests, and can be under half the real one."]}, "run_times": {"relaxation_and_ground_state": ["r²SCAN single point, 2 runs (8 atoms): 13 s (80 k-points, spin-polarised) and 13 s (350 k-points) on 4 vCPUs (Intel Xeon).", "r²SCAN relaxation (8 atoms, 160 k-points, 4 steps): 13 s on 4 vCPUs (Intel Xeon).", "r²SCAN single point with band energies, 2 runs (8 atoms, 192 k-points): 9 s (bands at 24 k-points) and 16 s (bands at 129 k-points) on 4 vCPUs (Intel Xeon).", "Together these used 4.3 vCPU-minutes."]}}